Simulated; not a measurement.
{"formula": "PaSb2", "space_group": "P4/nmm", "property": "Bader charges", "method": {"name": "r²SCAN+rVV10, with Bader's analysis of the density", "program": "our DFT code", "known_error": "In our tests on over 100 crystals, our DFT code's and VASP's mean charges of an element differed by 0.01 e in the median, and by about 0.3 e at most, in perchlorates, where our DFT code's match a calculation with all the electrons."}, "notes": ["Sites are numbered by element in the order of the structure's list, and are given only where an element's atoms differ by 0.05 e or more.", "A Bader charge is not an oxidation state: in a salt it's usually smaller, and in an alloy it also counts how the atoms share the space.", "Our own script averages the atoms' charges, and gives any maximum of the density on a bond between two like atoms of a non-metal or metalloid to those atoms.", "Electrons between the atoms, as in an electride, count as an atom's unless the density has a maximum there.", "The values leave out spin–orbit coupling.", "The remaining notes are on the crystal's structure and ground state.", "Few compounds of Pa have been made, so a missing competing phase is likelier than usual.", "A partly filled 5f shell has several states in r²SCAN, and a calculation can end in one that is up to 0.1 eV per atom above the lowest, with another gap and another ranking of the magnetic orders. In our tests, r²SCAN's volumes for metals with moments on uranium, plutonium or americium ran from 6% too small to 15% too large.", "The ground state's moments on protactinium are the spins alone, without the orbital moments that spin–orbit coupling brings. The real moments on protactinium, and their order, may be quite different, and in many such metals they vanish.", "DFT can miss strong correlation in the 5f bands of protactinium, so the real states at the Fermi level may be quite different."], "caution": "The crystal's structure or ground state is in some doubt; see the notes after the results.", "values": {"mean_charges_e": {"Pa": 1.59, "Sb": -0.79}, "charges_of_unlike_sites_e": {"Sb1": -0.52, "Sb2": -1.07}, "mean_basin_volumes_Å3": {"Pa": 22.4, "Sb": 29.4}}, "structure": {"origin_choice": 2, "cell": {"a": 4.309, "c": 8.733}, "sites": [["Pa", "2c", 0.25, 0.25, 0.2754], ["Sb", "2a", 0.75, 0.25, 0], ["Sb", "2c", 0.25, 0.25, 0.6371]], "relaxed_in": "r²SCAN+rVV10", "starting_structure": "a calculated one from the Materials Project"}, "ground_state": {"method": "r²SCAN+rVV10", "program": "our DFT code", "energy_above_hull_meV_per_atom": 0, "magnetic_order": "antiferromagnetic", "kind_of_order_is_decided_in_this_method": false}, "notes_on_the_results": {"notes": ["The remaining notes are on the crystal's structure and ground state.", "The magnetic order is undecided, since the lowest states are too close to rank with confidence. Only some starts reach its moments, and DFT often gives such a metal moments that the real one lacks, so this one's may not be real.", "Spin–orbit coupling takes the ground state's density of states at the Fermi level from 0.78 to 1.02 per eV per atom. So large a change may come from a sharp peak, and is then unreliable.", "The moments vanish in a run with spin–orbit coupling, so the magnetic order that is given may exist only without it."]}, "run_times": {"this_property": ["Our DFT code, r²SCAN+rVV10 single point with Bader charges (12 atoms, 256 k-points, spin-polarised): 50 s on 16 vCPUs (AMD EPYC)."]}}